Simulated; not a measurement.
{"material": "Au(111) on LaScO₃(001) (orthorhombic perovskite structure)", "family": "metal films on oxides and halides", "design": {"metal": "Au(111)", "substrate": "LaScO3(001)"}, "interface": "Au(111) on LaScO₃(001) (orthorhombic perovskite structure)", "metal_structure": "fcc", "model": "A clean film on a clean face, at 0 K. It is strained to a common cell with at least six of its atoms to a layer, and never to a smaller one or a multiple of that, even where the two lattices match, so it usually meets the face at many different sites. The work of adhesion is the work to part them, or twice the metal's surface energy if that is less. The contact angle follows from it by the Young–Dupré equation.", "method": "r²SCAN+rVV10 with PAW at 450 eV, in the DFT code. The learned potential PET-MAD searched for the face's reconstruction and the film's placing, and DFT relaxed the lowest that it found, with the ceramic's lower half held and the film's outer layers rigid. There is no dipole correction. Each material's crystal and surface energy, and an insulator's band edges, were calculated once beforehand, and aren't among this design's timed runs.", "check_against_measurements": {"summary": "The work of adhesion was compared with published wetting, mostly read at second hand (Harding 1970, Ogino 1973, Li 1992, Gladkikh 2015, and others). Nearly all is of liquid drops, whose works were divided by 0.78, the median ratio of the liquids' measured tensions to the calculated surface energies. On 46 pairs, changes were 0.73 J/m² off, against 0.84 for predicting none, but changes of substrate alone were no better than predicting none, and Fe, Co and Ni on silica came out about 1 J/m² too low. So the least change is supported only for a change of metal. A single contact angle, fitted to all pairs, does better, at 0.60. Pairs that reacted in the laboratory were left out, though some are allowed here, such as Ti on MgO. The angle was not scored, and the height and the barrier are unchecked. Three pairs that were found later, on Y₂O₃ and BaTiO₃, were missed by 0.4 to 0.6 J/m², and leave those figures nearly as they are. Only 16 of the listed crystals were compared, so the rest are unchecked, as are films of Sb, Bi and compounds.", "properties": {"work of adhesion": {"bar": "missed, with an error in a change of 0.73 J/m² where at most 0.45 was allowed, and 73% of signs right where 80% were needed", "least_change_taken_as_resolved": "0.8 J/m²"}}, "failed": {"a work of adhesion's change between two substrates": "an error in a change of 0.68 J/m², against a bar of 0.45 and 0.60 for predicting no change"}}, "work_of_adhesion_J_per_m2": 0.86, "work_to_part_J_per_m2": 0.86, "work_to_part_before_sides_relax_J_per_m2": 0.95, "work_to_part_by_PET_MAD_J_per_m2": 0.42, "given_back_as_sides_relax_J_per_m2": {"film": 0.03, "ceramic": 0.07}, "contact_angle_degrees": 107, "metal_surface_energy_J_per_m2": 1.22, "ceramic_surface_energy_mean_of_both_faces_J_per_m2": 1.52, "first_layer_above_highest_ceramic_atom_angstrom": 2.32, "first_layer_to_nearest_ceramic_atom": {"Au–O": {"least_angstrom": 2.27, "mean_angstrom": 2.96, "film_atoms": 20, "film_atoms_near_the_least": 5, "near_means_within_angstrom": 0.35}, "Au–La": {"least_angstrom": 3.22, "mean_angstrom": 3.66, "film_atoms": 20, "film_atoms_near_the_least": 8, "near_means_within_angstrom": 0.35}, "Au–Sc": {"least_angstrom": 3.24, "mean_angstrom": 3.78, "film_atoms": 20, "film_atoms_near_the_least": 7, "near_means_within_angstrom": 0.35}}, "in_the_top_angstrom_of_a_cell_of_the_bare_face": "3 O, 2 La and 2 Sc", "area_angstrom2": 139.9, "film_principal_strains": [-0.0101, -0.0296], "angle_as_laid_between_film_shortest_in_plane_bond_and_face_shortest_repeat_degrees": 25.0, "k_mesh": [3, 2, 1], "electron_barrier_with_HSE06_edges_eV": 3.32, "ceramic_HSE06_gap_on_its_mesh_eV": 5.86, "barrier_range_over_the_middle_atoms_eV": 0.36, "barrier_definition": "The bulk's HSE06 conduction edge, lined up on the electrostatic potential at the slab's middle atoms, less the slab's r²SCAN+rVV10 Fermi level. The range is the span of those atoms' line-ups. That span is between single sites of a thin, relaxed slab, and isn't the mean's error. In 173 test designs the innermost atoms alone moved the mean by at most about 0.25 eV.", "bulk_HSE06_and_r2SCAN_edges_seconds_on_16_CPUs": 309, "crystals": ["LaScO₃ is indexed in Pnma, with a = 5.776 Å, b = 8.071 Å, c = 5.665 Å, as DFT relaxed it. It started from the Crystallography Open Database's entry 1532823, which PET-MAD relaxed first."], "structure_relaxed_by_PET_MAD": {"cell_angstrom": [[5.776, 8.071, 0.0], [-11.551, 8.071, 0.0], [0.0, 0.0, 31.171]], "elements": ["O", "O", "O", "O", "O", "O", "O", "O", "O", "La", "La", "La", "Sc", "Sc", "Sc", "Sc", "Sc", "Sc", "La", "La", "La", "O", "O", "O", "O", "O", "O", "O", "O", "O", "O", "O", "O", "O", "O", "O", "O", "O", "O", "La", "La", "La", "Sc", "Sc", "Sc", "Sc", "Sc", "Sc", "La", "La", "La", "O", "O", "O", "O", "O", "O", "O", "O", "O", "O", "O", "O", "O", "O", "O", "O", "O", "O", "La", "La", "La", "Sc", "Sc", "Sc", "Sc", "Sc", "Sc", "La", "La", "La", "O", "O", "O", "O", "O", "O", "O", "O", "O", "O", "O", "O", "O", "O", "O", "O", "O", "O", "La", "La", "La", "Sc", "Sc", "Sc", "Sc", "Sc", "Sc", "La", "La", "La", "O", "O", "O", "O", "O", "O", "O", "O", "O", "Au", "Au", "Au", "Au", "Au", "Au", "Au", "Au", "Au", "Au", "Au", "Au", "Au", "Au", "Au", "Au", "Au", "Au", "Au", "Au", "Au", "Au", "Au", "Au", "Au", "Au", "Au", "Au", "Au", "Au", "Au", "Au", "Au", "Au", "Au", "Au", "Au", "Au", "Au", "Au", "Au", "Au", "Au", "Au", "Au", "Au", "Au", "Au", "Au", "Au", "Au", "Au", "Au", "Au", "Au", "Au", "Au", "Au", "Au", "Au", "Au", "Au", "Au", "Au", "Au", "Au", "Au", "Au", "Au", "Au", "Au", "Au", "Au", "Au", "Au", "Au", "Au", "Au", "Au", "Au"], "positions_angstrom": [[-2.062, 12.186, 5.5], [-7.838, 12.186, 5.5], [-2.062, 4.114, 5.5], [-7.838, 8.003, 5.502], [3.713, 8.003, 5.502], [-2.063, 8.003, 5.502], [0.271, 10.094, 5.806], [-5.505, 10.094, 5.806], [0.271, 2.022, 5.806], [-3.078, 14.129, 6.321], [2.697, 6.058, 6.321], [-3.078, 6.058, 6.321], [-6.022, 8.155, 6.372], [5.529, 8.155, 6.372], [-0.246, 8.155, 6.372], [-6.022, 12.032, 6.371], [-0.246, 3.96, 6.371], [-0.246, 12.032, 6.371], [-3.091, 10.094, 6.149], [-8.867, 10.094, 6.149], [2.684, 10.094, 6.149], [-5.626, 14.13, 6.53], [0.149, 6.058, 6.53], [-5.626, 6.058, 6.53], [-4.145, 11.828, 7.514], [1.631, 3.757, 7.514], [-4.145, 3.757, 7.514], [-4.145, 8.366, 7.516], [-9.921, 8.366, 7.516], [1.63, 8.366, 7.516], [-1.11, 11.755, 8.126], [-6.886, 11.755, 8.126], [-1.11, 3.684, 8.126], [-1.109, 8.428, 8.128], [-6.885, 8.428, 8.128], [4.666, 8.428, 8.128], [-8.427, 6.056, 8.607], [3.124, 6.056, 8.607], [-2.651, 6.056, 8.607], [-5.522, 10.093, 9.157], [0.253, 2.021, 9.157], [0.253, 10.093, 9.157], [-2.899, 8.07, 9.166], [-8.675, 8.07, 9.166], [2.876, 8.07, 9.166], [-2.899, 12.114, 9.165], [2.877, 4.042, 9.165], [-2.899, 4.042, 9.165], [-5.967, 6.056, 9.18], [-5.967, 14.127, 9.18], [-0.192, 6.056, 9.18], [-3.073, 10.092, 9.693], [-8.848, 10.092, 9.693], [2.703, 10.092, 9.693], [-4.596, 12.525, 10.339], [1.18, 4.453, 10.339], [-4.596, 4.453, 10.339], [-10.372, 7.654, 10.339], [1.18, 7.654, 10.339], [-4.596, 7.654, 10.339], [-1.689, 12.563, 10.838], [-7.466, 12.563, 10.84], [-1.69, 4.495, 10.839], [-7.465, 7.615, 10.836], [4.087, 7.616, 10.837], [-1.692, 7.615, 10.841], [-0.211, 10.09, 11.462], [-5.982, 10.091, 11.463], [-0.204, 2.023, 11.461], [-3.123, 14.127, 11.986], [2.658, 6.06, 11.995], [-3.124, 6.054, 11.99], [-5.799, 8.066, 12.05], [5.757, 8.07, 12.05], [-0.018, 8.068, 12.055], [-5.795, 12.113, 12.05], [-0.02, 4.045, 12.052], [-0.023, 12.11, 12.051], [-2.616, 10.084, 12.078], [-8.39, 10.101, 12.074], [-2.611, 2.022, 12.076], [-5.563, 14.128, 12.612], [0.213, 6.057, 12.621], [-5.57, 6.053, 12.612], [-3.953, 11.803, 13.002], [1.824, 3.74, 13.008], [-3.965, 3.728, 13.02], [-3.961, 8.37, 13.01], [-9.725, 8.382, 13.0], [1.831, 8.377, 13.001], [-1.221, 11.746, 13.715], [-7.0, 11.743, 13.706], [-1.235, 3.672, 13.698], [-1.234, 8.433, 13.703], [-6.994, 8.432, 13.713], [4.553, 8.441, 13.704], [-8.517, 6.054, 14.537], [3.05, 6.059, 14.562], [-2.738, 6.05, 14.55], [-6.054, 10.091, 15.21], [-0.272, 2.013, 15.207], [-0.301, 10.082, 15.22], [-3.156, 8.126, 14.793], [-8.916, 8.137, 14.786], [2.623, 8.135, 14.8], [-3.151, 12.045, 14.788], [2.625, 3.98, 14.798], [-3.149, 3.97, 14.799], [-6.051, 6.048, 14.924], [-6.025, 14.124, 14.925], [-0.273, 6.053, 14.931], [-2.774, 10.084, 15.274], [-8.535, 10.095, 15.29], [-2.748, 2.022, 15.312], [-4.946, 12.205, 15.654], [0.816, 4.126, 15.648], [-4.95, 4.136, 15.686], [-10.707, 7.974, 15.652], [0.815, 7.977, 15.629], [-4.952, 7.954, 15.672], [-3.044, 24.308, 18.274], [-5.947, 20.271, 18.283], [-8.525, 19.067, 18.279], [-5.35, 25.926, 18.407], [-5.64, 23.104, 18.32], [-8.217, 21.902, 18.168], [-10.832, 20.685, 18.24], [-7.666, 27.549, 18.249], [-7.937, 24.718, 18.233], [-10.542, 23.514, 18.242], [-13.176, 22.29, 18.174], [-9.989, 29.149, 18.27], [-10.265, 26.33, 18.369], [-12.895, 25.099, 18.269], [-15.487, 23.892, 18.261], [-0.78, 22.675, 18.287], [-12.611, 27.926, 18.264], [-3.641, 18.648, 18.31], [-6.252, 17.432, 18.377], [-3.338, 21.483, 18.25], [-1.411, 24.164, 20.844], [-4.296, 20.138, 20.794], [-6.894, 18.94, 20.834], [-3.708, 25.792, 20.822], [-4.01, 22.961, 20.802], [-6.614, 21.754, 20.804], [-9.209, 20.552, 20.763], [-6.03, 27.422, 20.822], [-6.328, 24.575, 20.843], [-8.925, 23.364, 20.763], [-11.516, 22.156, 20.728], [-8.342, 29.018, 20.786], [-8.62, 26.19, 20.807], [-11.233, 24.966, 20.808], [-13.829, 23.757, 20.786], [-10.652, 30.623, 20.775], [-10.941, 27.806, 20.813], [-13.533, 26.587, 20.82], [-4.578, 17.305, 20.811], [-1.701, 21.339, 20.822], [-5.542, 15.96, 23.304], [-2.654, 19.995, 23.304], [-5.253, 18.784, 23.304], [-7.852, 17.574, 23.304], [-2.365, 22.82, 23.304], [-4.964, 21.61, 23.304], [-7.563, 20.399, 23.304], [-10.162, 19.188, 23.304], [-4.675, 24.434, 23.304], [-7.274, 23.224, 23.304], [-9.874, 22.013, 23.304], [-12.473, 20.802, 23.304], [-6.986, 26.049, 23.304], [-9.585, 24.838, 23.304], [-12.184, 23.627, 23.304], [-14.783, 22.417, 23.304], [-9.296, 27.663, 23.304], [-11.895, 26.452, 23.304], [-14.494, 25.242, 23.304], [-11.606, 29.277, 23.304], [-3.039, 24.3, 25.671], [-5.927, 20.264, 25.671], [-8.526, 19.054, 25.671], [-5.349, 25.914, 25.671], [-5.638, 23.089, 25.671], [-8.237, 21.878, 25.671], [-10.836, 20.668, 25.671], [-7.66, 27.528, 25.671], [-7.948, 24.704, 25.671], [-10.547, 23.493, 25.671], [-13.146, 22.282, 25.671], [-9.97, 29.143, 25.671], [-10.259, 26.318, 25.671], [-12.858, 25.107, 25.671], [-15.457, 23.896, 25.671], [-0.729, 22.686, 25.671], [-12.569, 27.932, 25.671], [-3.616, 18.65, 25.671], [-6.216, 17.439, 25.671], [-3.328, 21.475, 25.671]]}, "structure_relaxed_by_DFT": {"cell_angstrom": [[5.776, 8.071, 0.0], [-11.551, 8.071, 0.0], [0.0, 0.0, 31.171]], "elements": ["O", "O", "O", "O", "O", "O", "O", "O", "O", "La", "La", "La", "Sc", "Sc", "Sc", "Sc", "Sc", "Sc", "La", "La", "La", "O", "O", "O", "O", "O", "O", "O", "O", "O", "O", "O", "O", "O", "O", "O", "O", "O", "O", "La", "La", "La", "Sc", "Sc", "Sc", "Sc", "Sc", "Sc", "La", "La", "La", "O", "O", "O", "O", "O", "O", "O", "O", "O", "O", "O", "O", "O", "O", "O", "O", "O", "O", "La", "La", "La", "Sc", "Sc", "Sc", "Sc", "Sc", "Sc", "La", "La", "La", "O", "O", "O", "O", "O", "O", "O", "O", "O", "O", "O", "O", "O", "O", "O", "O", "O", "O", "La", "La", "La", "Sc", "Sc", "Sc", "Sc", "Sc", "Sc", "La", "La", "La", "O", "O", "O", "O", "O", "O", "O", "O", "O", "Au", "Au", "Au", "Au", "Au", "Au", "Au", "Au", "Au", "Au", "Au", "Au", "Au", "Au", "Au", "Au", "Au", "Au", "Au", "Au", "Au", "Au", "Au", "Au", "Au", "Au", "Au", "Au", "Au", "Au", "Au", "Au", "Au", "Au", "Au", "Au", "Au", "Au", "Au", "Au", "Au", "Au", "Au", "Au", "Au", "Au", "Au", "Au", "Au", "Au", "Au", "Au", "Au", "Au", "Au", "Au", "Au", "Au", "Au", "Au", "Au", "Au", "Au", "Au", "Au", "Au", "Au", "Au", "Au", "Au", "Au", "Au", "Au", "Au", "Au", "Au", "Au", "Au", "Au", "Au"], "positions_angstrom": [[-2.062, 12.186, 5.5], [-7.838, 12.186, 5.5], [-2.062, 4.114, 5.5], [-7.838, 8.003, 5.502], [3.713, 8.003, 5.502], [-2.063, 8.003, 5.502], [0.271, 10.094, 5.806], [-5.505, 10.094, 5.806], [0.271, 2.022, 5.806], [-3.078, 14.129, 6.321], [2.697, 6.058, 6.321], [-3.078, 6.058, 6.321], [-6.022, 8.155, 6.372], [5.529, 8.155, 6.372], [-0.246, 8.155, 6.372], [-6.022, 12.032, 6.371], [-0.246, 3.96, 6.371], [-0.246, 12.032, 6.371], [-3.091, 10.094, 6.149], [-8.867, 10.094, 6.149], [2.684, 10.094, 6.149], [-5.626, 14.13, 6.53], [0.149, 6.058, 6.53], [-5.626, 6.058, 6.53], [-4.145, 11.828, 7.514], [1.631, 3.757, 7.514], [-4.145, 3.757, 7.514], [-4.145, 8.366, 7.516], [-9.921, 8.366, 7.516], [1.63, 8.366, 7.516], [-1.11, 11.755, 8.126], [-6.886, 11.755, 8.126], [-1.11, 3.684, 8.126], [-1.109, 8.428, 8.128], [-6.885, 8.428, 8.128], [4.666, 8.428, 8.128], [-8.427, 6.056, 8.607], [3.124, 6.056, 8.607], [-2.651, 6.056, 8.607], [-5.522, 10.093, 9.157], [0.253, 2.021, 9.157], [0.253, 10.093, 9.157], [-2.899, 8.07, 9.166], [-8.675, 8.07, 9.166], [2.876, 8.07, 9.166], [-2.899, 12.114, 9.165], [2.877, 4.042, 9.165], [-2.899, 4.042, 9.165], [-5.967, 6.056, 9.18], [-5.967, 14.127, 9.18], [-0.192, 6.056, 9.18], [-3.073, 10.092, 9.693], [-8.848, 10.092, 9.693], [2.703, 10.092, 9.693], [-4.596, 12.525, 10.339], [1.18, 4.453, 10.339], [-4.596, 4.453, 10.339], [-10.372, 7.654, 10.339], [1.18, 7.654, 10.339], [-4.596, 7.654, 10.339], [-1.701, 12.543, 10.85], [-7.478, 12.539, 10.86], [-1.701, 4.469, 10.853], [-7.478, 7.648, 10.856], [4.077, 7.643, 10.855], [-1.701, 7.636, 10.852], [-0.198, 10.089, 11.512], [-5.967, 10.096, 11.517], [-0.191, 2.019, 11.519], [-3.106, 14.128, 11.98], [2.67, 6.059, 11.994], [-3.106, 6.056, 11.986], [-5.787, 8.07, 12.02], [5.765, 8.065, 12.023], [-0.01, 8.065, 12.02], [-5.785, 12.121, 12.027], [-0.01, 4.046, 12.022], [-0.015, 12.114, 12.019], [-2.649, 10.085, 12.06], [-8.42, 10.101, 12.052], [-2.645, 2.026, 12.05], [-5.565, 14.13, 12.573], [0.209, 6.055, 12.567], [-5.574, 6.056, 12.558], [-3.981, 11.784, 13.054], [1.8, 3.721, 13.056], [-3.994, 3.708, 13.067], [-3.988, 8.39, 13.057], [-9.754, 8.409, 13.052], [1.804, 8.404, 13.041], [-1.206, 11.825, 13.715], [-6.975, 11.838, 13.74], [-1.229, 3.743, 13.704], [-1.228, 8.352, 13.703], [-6.969, 8.379, 13.723], [4.57, 8.344, 13.732], [-8.498, 6.063, 14.506], [3.022, 6.058, 14.544], [-2.75, 6.048, 14.536], [-5.963, 10.108, 15.071], [-0.188, 2.009, 15.048], [-0.221, 10.071, 15.066], [-3.093, 8.114, 14.803], [-8.841, 8.13, 14.79], [2.664, 8.12, 14.809], [-3.076, 12.07, 14.793], [2.677, 3.994, 14.816], [-3.09, 3.984, 14.804], [-6.03, 6.052, 14.836], [-6.029, 14.139, 14.858], [-0.258, 6.05, 14.85], [-2.722, 10.09, 15.213], [-8.479, 10.103, 15.248], [-2.698, 2.024, 15.274], [-4.877, 12.255, 15.696], [0.832, 4.117, 15.671], [-4.923, 4.143, 15.699], [-10.635, 7.965, 15.699], [0.838, 7.961, 15.644], [-4.912, 7.946, 15.692], [-3.033, 24.266, 18.049], [-5.92, 20.224, 17.971], [-8.504, 19.014, 17.97], [-5.345, 25.884, 18.199], [-5.624, 23.074, 18.07], [-8.196, 21.854, 17.894], [-10.82, 20.621, 17.943], [-7.672, 27.487, 17.975], [-7.924, 24.671, 17.97], [-10.531, 23.47, 17.955], [-13.212, 22.219, 17.933], [-10.021, 29.049, 17.943], [-10.28, 26.258, 18.156], [-12.907, 25.015, 18.03], [-15.519, 23.822, 17.932], [-0.81, 22.611, 18.088], [-12.639, 27.849, 18.017], [-3.636, 18.574, 18.05], [-6.251, 17.378, 18.162], [-3.328, 21.434, 17.999], [-1.404, 24.145, 20.544], [-4.296, 20.121, 20.462], [-6.886, 18.948, 20.486], [-3.693, 25.784, 20.505], [-4.01, 22.944, 20.485], [-6.61, 21.742, 20.455], [-9.212, 20.536, 20.411], [-6.027, 27.428, 20.496], [-6.33, 24.556, 20.535], [-8.933, 23.346, 20.422], [-11.509, 22.14, 20.356], [-8.358, 28.987, 20.441], [-8.615, 26.168, 20.491], [-11.241, 24.936, 20.503], [-13.846, 23.725, 20.45], [-10.642, 30.6, 20.412], [-10.943, 27.793, 20.491], [-13.533, 26.56, 20.497], [-4.57, 17.282, 20.488], [-1.704, 21.31, 20.521], [-5.534, 15.988, 22.887], [-2.646, 20.024, 22.887], [-5.245, 18.813, 22.887], [-7.844, 17.603, 22.887], [-2.357, 22.849, 22.887], [-4.956, 21.638, 22.887], [-7.556, 20.428, 22.887], [-10.155, 19.217, 22.887], [-4.668, 24.463, 22.887], [-7.267, 23.253, 22.887], [-9.866, 22.042, 22.887], [-12.465, 20.831, 22.887], [-6.978, 26.078, 22.887], [-9.577, 24.867, 22.887], [-12.176, 23.656, 22.887], [-14.775, 22.446, 22.887], [-9.288, 27.692, 22.887], [-11.887, 26.481, 22.887], [-14.486, 25.27, 22.887], [-11.599, 29.306, 22.887], [-3.031, 24.329, 25.254], [-5.919, 20.293, 25.254], [-8.518, 19.082, 25.254], [-5.342, 25.943, 25.254], [-5.63, 23.118, 25.254], [-8.229, 21.907, 25.254], [-10.828, 20.697, 25.254], [-7.652, 27.557, 25.254], [-7.941, 24.732, 25.254], [-10.54, 23.522, 25.254], [-13.139, 22.311, 25.254], [-9.962, 29.172, 25.254], [-10.251, 26.347, 25.254], [-12.85, 25.136, 25.254], [-15.449, 23.925, 25.254], [-0.721, 22.715, 25.254], [-12.561, 27.961, 25.254], [-3.609, 18.679, 25.254], [-6.208, 17.468, 25.254], [-3.32, 21.504, 25.254]]}, "run_times": ["search of a film's placings with PET-MAD (200 atoms): 86 s on 16 vCPUs (Intel Xeon).", "r²SCAN+rVV10 relaxation of a slab, 5 runs (80 to 200 atoms): 104 to 2,645 s each on 16 vCPUs (AMD EPYC, Intel Xeon).", "r²SCAN+rVV10 levels of a slab (200 atoms): 490 s on 16 vCPUs (AMD EPYC)."]}